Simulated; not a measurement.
{"formula": "C5H4BaN2O5", "space_group": "P-1", "property": "band gap", "method": {"name": "HSE06, without phonons or spin–orbit coupling, but for the values that name the coupling", "program": "dft", "known_error": "In our tests on crystals other than halides to which it gave 4 to 6 eV, HSE06 missed 14 measured band gaps by 0.4 eV on average, nearly always too narrow, and 28 edges of absorption by as much, either way."}, "notes": ["Coordinates of k are in the reciprocal axes of the conventional cell."], "structure": {"cell": {"a": 6.972, "b": 9.753, "c": 11.356, "alpha": 75.06, "beta": 74.82, "gamma": 86.28}, "sites": [["Ba", "2i", 0.1177, 0.3195, 0.1549], ["Ba", "2i", 0.3838, 0.5575, 0.3526], ["C", "2i", 0.0509, 0.2573, 0.4933], ["C", "2i", 0.1525, 0.6711, 0.0816], ["C", "2i", 0.1665, 0.1268, 0.4859], ["C", "2i", 0.1809, 0.0125, 0.5862], ["C", "2i", 0.1907, 0.8257, 0.0502], ["C", "2i", 0.2653, 0.9218, 0.9363], ["C", "2i", 0.2773, 0.0503, 0.9679], ["C", "2i", 0.2928, 0.9133, 0.5307], ["C", "2i", 0.3488, 0.7695, 0.5928], ["C", "2i", 0.3604, 0.1871, 0.881], ["O", "2i", 0.0612, 0.7368, 0.4013], ["O", "2i", 0.0698, 0.3562, 0.3933], ["O", "2i", 0.1344, 0.6168, 0.9957], ["O", "2i", 0.1421, 0.6018, 0.1931], ["O", "2i", 0.2288, 0.4485, 0.617], ["O", "2i", 0.2746, 0.7312, 0.711], ["O", "2i", 0.3466, 0.2965, 0.9231], ["O", "2i", 0.4428, 0.1847, 0.7685], ["O", "2i", 0.4604, 0.6966, 0.5267], ["O", "2i", 0.4808, 0.4168, 0.1555], ["N", "2i", 0.1625, 0.8983, 0.1406], ["N", "2i", 0.2119, 0.035, 0.0931], ["N", "2i", 0.2644, 0.1012, 0.3745], ["N", "2i", 0.3392, 0.9714, 0.4044], ["H", "2i", 0.117, 0.8554, 0.2361], ["H", "2i", 0.1209, 0.0026, 0.6856], ["H", "2i", 0.1221, 0.5195, 0.6225], ["H", "2i", 0.1558, 0.3599, 0.6489], ["H", "2i", 0.3092, 0.9, 0.8446], ["H", "2i", 0.4229, 0.9257, 0.3354], ["H", "2i", 0.449, 0.4976, 0.898], ["H", "2i", 0.4161, 0.6433, 0.8116]], "relaxed_in": "r²SCAN+rVV10", "starting_structure": "a measured one from the Crystallography Open Database"}, "values": {"band_gap_eV": 4.88, "gap_type": "direct", "valence_top_at": "zone-boundary point k = (0.5, 0.5, 0.5)", "conduction_bottom_at": "zone-boundary point k = (0.5, 0.5, 0.5)", "least_direct_gap_eV": 4.88, "band_gap_with_spin_orbit_eV": 4.88}, "ground_state": {"method": "r²SCAN+rVV10", "program": "dft", "energy_above_hull_meV_per_atom": 152, "band_gap_eV": 3.99, "magnetic_order": "none"}, "notes_on_the_results": {"notes": ["The valence bands are as high at the zone-boundary point k = (0.5, 0, 0), to within 0.01 eV.", "Spin–orbit coupling doesn't change the gap in r²SCAN on this structure, and so is taken not to change HSE06's."]}, "run_times": {"this_property": ["HSE06 single point with band energies (68 atoms, 12 k-points, bands at 8 k-points): 42 s on 32 vCPUs (AMD EPYC).", "r²SCAN single point, 2 runs (68 atoms): 10 s (18 k-points) and 26 s (60 k-points) on 16 vCPUs (AMD EPYC).", "r²SCAN single point with band energies, 2 runs (68 atoms, 18 k-points): 34 s (bands at 45 k-points) and 66 s (bands at 87 k-points) on 16 vCPUs (AMD EPYC).", "r²SCAN+SOC single point with band energies (68 atoms, 18 k-points, with a search for the band edges over many further k-points): 53 s on 16 vCPUs (AMD EPYC).", "Together these used 73 vCPU-minutes.", "Of these, the runs added for a study of the band edges with spin–orbit coupling (methods run: r²SCAN, r²SCAN+SOC) used 50 vCPU-minutes.", "A calculation may also rest on runs that weren't added for it."]}}